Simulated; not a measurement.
{"formula": "RbK2PuBr6", "space_group": "P2_1/c", "property": "refractive index and optical absorption", "method": {"name": "r²SCAN+rVV10 by independent particles, moved to HSE06's gap, without excitons, local fields, phonons or spin–orbit coupling", "program": "dft", "known_error": "We have no test on magnets, and in our tests on 54 other crystals with direct gaps over 1.2 eV, it missed the refractive index measured below the gap by 3% on average."}, "notes": ["Spin–orbit coupling, which is left out, splits a partly filled f shell, and may change the gap and this spectrum markedly.", "The onsets share the error of HSE06's gap. We have no test on such magnets, and in our tests on four magnetic dioxides of actinides HSE06 missed the measured gap by 0.3 eV on average.", "Coordinates of k are in the reciprocal axes of the conventional cell.", "The remaining notes are on the crystal's structure and ground state.", "A partly filled 5f shell has several states in r²SCAN, and a calculation can end in one that is up to 0.1 eV per atom above the lowest, with another gap and another ranking of the magnetic orders.", "r²SCAN puts the filled 5f levels of plutonium too high and the empty ones too low, so the real gap may be much wider than r²SCAN's, as it was by 1.5 to 2 eV in our tests of three dioxides.", "With spin–orbit coupling a gap in r²SCAN+rVV10 is usually too narrow, so it needn't be nearer the real one than the gap without.", "r²SCAN+rVV10 can choose the wrong magnetic order, or give one to a crystal that really has none."], "caution": "Some of these results are doubtful; see the notes after them.", "values": {"refractive_index_at_long_wavelengths": 1.64, "electronic_permittivity": 2.69, "refractive_index_at_589_nm": 1.66, "birefringence_at_long_wavelengths": 0.007, "birefringence_at_589_nm": 0.008, "abbe_number": 46, "onset_of_direct_absorption_at_1_per_μm_eV": 5.45, "onset_above_band_gap_eV": 1.84, "onset_of_direct_absorption_at_10_per_μm_eV": 6.14, "direct_absorption_at_589_nm_per_μm": 0, "efficiency_of_an_ideal_solar_cell_0.5_μm_thick_by_direct_absorption_percent": 0.1}, "structure": {"cell": {"a": 7.707, "b": 8.592, "c": 13.951, "beta": 127.44}, "sites": [["Rb", "2a", 0, 0, 0], ["K", "4e", 0.2765, 0.0914, 0.7384], ["Pu", "2d", 0.5, 0, 0.5], ["Br", "4e", 0.1072, 0.0774, 0.267], ["Br", "4e", 0.2517, 0.6653, 0.0568], ["Br", "4e", 0.4395, 0.2167, 0.0896]], "relaxed_in": "r²SCAN+rVV10", "starting_structure": "a calculated one from the Alexandria database"}, "ground_state": {"method": "r²SCAN+rVV10", "program": "dft", "energy_above_hull_meV_per_atom": 43, "magnetic_order": "ferromagnetic", "kind_of_order_is_decided_in_this_method": false}, "notes_on_the_results": {"notes": ["Every transition is moved up by 2.48 eV, which makes the least direct gap 3.62 eV, as in HSE06. That is also its band gap, to within 0.02 eV.", "The transition across r²SCAN+rVV10's least direct gap, at the zone-boundary point k = (0.5, 0, −1), is forbidden or nearly so: its Kane energy 2|p|²/m is under 0.01 eV. No transition at that point up to 3.0 eV higher has a mean Kane energy of 1 eV.", "Direct absorption that is under 1 per μm, but can still matter in a thick piece, begins at the least direct gap of 3.62 eV.", "Some polarisation reaches 1 per μm at 5.44 eV, and at 5.61 eV all of them do, a spread of 0.17 eV. The first polarisation lies along b and the last at 11° from a, 90° apart.", "Up to 11 eV, the mean ε₂, smoothed by 0.1 eV, has 6 peaks, of which the lowest in energy and the most prominent are 1.0 at 6.2 eV, 2.7 at 8.5 eV, 3.3 at 9.2 eV and 4.4 at 10.7 eV.", "The shift exceeds the gap that it corrects, so the strength of the absorption near the edge is uncertain. Where that absorption is strong, the index is uncertain too, even at long wavelengths. In a magnet one shift for all transitions is crude, and those within an ion's own shell, which colour many such crystals, are missing. With Pu, spin–orbit coupling could lower the edge by anything from almost nothing to about 1.2 eV, and no value from this spectrum is corrected for that. If p, d or f levels of Pu form a band edge, spin–orbit coupling mixes them, which can brighten a weak or forbidden transition, though not one that parity forbids, and can shrink the spread between polarisations. r²SCAN+rVV10 misplaces the f levels of Pu, so the transitions from or to them are unreliable.", "The remaining notes are on the crystal's structure and ground state.", "The ground state's moments on plutonium are the spins alone, without the orbital moments that spin–orbit coupling brings. The real moments on plutonium, and their order, may be quite different, or they may vanish.", "The magnetic order is undecided, since the lowest states are too close to rank with confidence. The spins lie 7.7 Å or more apart and hardly couple, so they would be paramagnetic at all but the lowest temperatures."]}, "run_times": {"this_property": ["HSE06 single point with band energies, 2 runs (20 atoms, 12 k-points, bands at 7 k-points, spin-polarised): 9.2 to 12 min each on 32 vCPUs (Intel Xeon).", "PBEsol+U single point, 2 runs (20 atoms, 4 k-points, spin-polarised): 19 to 43 s each on 4 vCPUs (Intel Xeon).", "PBEsol+U search for the lowest filling of the orbitals (20 atoms, 4 k-points, spin-polarised, light settings): 2.5 min on 4 vCPUs (Intel Xeon).", "r²SCAN+rVV10 single point with independent-particle optics, 2 runs (20 atoms, 64 k-points, spin-polarised): 5.1 min (1 k-point for the optics, 58 empty bands) and 60 min (148 empty bands, k·p interpolation between the k-points) on 16 vCPUs (Intel Xeon).", "Together these used 29 vCPU-hours."]}}